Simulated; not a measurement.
{"formula": "LiTaSiO5", "space_group": "P2_1/c", "property": "refractive index and optical absorption", "method": {"name": "r²SCAN by independent particles, moved to HSE06's gap, without excitons, local fields, phonons or spin–orbit coupling", "program": "dft", "known_error": "In our tests on 54 crystals with direct gaps over 1.2 eV, it missed the refractive index measured below the gap by 3% on average, while Abbe numbers were about a quarter too high, and absorption near the edge was often only half the measured."}, "notes": ["The onsets share the error of HSE06's gap. In our tests on 35 oxides of early transition metals to which it gave over 4 eV, HSE06's gap was always wider than the measured one, mostly an edge of absorption, by 1.0 eV on average.", "Coordinates of k are in the reciprocal axes of the conventional cell.", "The remaining notes are on the crystal's structure and ground state.", "In a wide-gap oxide of Ti, V, Nb, Ta, Mo or W, the gap in r²SCAN is typically 0 to 15% below the measured edge of absorption, by our tests."], "values": {"refractive_index_at_long_wavelengths": 1.82, "electronic_permittivity": 3.3, "refractive_index_at_589_nm": 1.85, "refractive_index_at_589_nm_by_polarisation": {"perpendicular to the bc plane": 1.81, "along b": 1.83, "along c": 1.9}, "birefringence_at_long_wavelengths": 0.084, "birefringence_at_589_nm": 0.092, "abbe_number": 38, "onset_of_direct_absorption_at_1_per_μm_eV": 5.89, "onset_above_band_gap_eV": 0.36, "onset_of_direct_absorption_at_10_per_μm_eV": 6.11, "direct_absorption_at_589_nm_per_μm": 0, "efficiency_of_an_ideal_solar_cell_0.5_μm_thick_by_direct_absorption_percent": 0.0}, "structure": {"cell": {"a": 7.445, "b": 7.885, "c": 7.471, "beta": 119.45}, "sites": [["Li", "4e", 0.2509, 0.0672, 0.3081], ["Ta", "4e", 0.2484, 0.7395, 0.5083], ["Si", "4e", 0.2495, 0.11, 0.741], ["O", "4e", 0.0573, 0.2425, 0.6466], ["O", "4e", 0.2357, 0.5119, 0.4092], ["O", "4e", 0.2512, 0.6719, 0.7526], ["O", "4e", 0.258, 0.5079, 0.0671], ["O", "4e", 0.4446, 0.2386, 0.8525]], "relaxed_in": "r²SCAN", "starting_structure": "a measured one from the Crystallography Open Database"}, "ground_state": {"method": "r²SCAN", "program": "dft", "energy_above_hull_meV_per_atom": 0, "magnetic_order": "none"}, "notes_on_the_results": {"notes": ["Every transition is moved up by 1.11 eV, which makes the least direct gap 5.53 eV, as in HSE06. That is also its band gap.", "The transition across r²SCAN's least direct gap, at the zone-boundary point k = (0.5, 0.5, 0), is weak: its Kane energy 2|p|²/m is 0.02 eV, as a mean over polarisations. Several states lie at each end, and the Kane energy is summed over those at one end. The first transition at that point whose mean Kane energy is 1 eV or more lies 0.46 eV higher.", "Direct absorption that is under 1 per μm, but can still matter in a thick piece, begins at the least direct gap of 5.53 eV.", "Some polarisation reaches 1 per μm at 5.86 eV, and at 5.99 eV all of them do, a spread of 0.13 eV. The first polarisation lies at 19° from a and the last at 9° from c, 71° apart.", "Up to 13 eV, the mean ε₂, smoothed by 0.1 eV, has peaks of 4.9 at 6.6 eV and 6.6 at 7.2 eV."]}, "run_times": {"this_property": ["HSE06 single point with band energies (32 atoms, 20 k-points, bands at 7 k-points): 46 s on 16 vCPUs (AMD EPYC).", "r²SCAN single point with independent-particle optics, 2 runs (32 atoms, 48 k-points): 14 s (1 k-point for the optics, 72 empty bands) and 4.1 min (107 empty bands, k·p interpolation between the k-points) on 16 vCPUs (AMD EPYC).", "Together these used 81 vCPU-minutes."]}}